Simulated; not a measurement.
{"formula": "Zr3Al", "space_group": "Pm-3m", "property": "the elastic constants, and the bulk, shear and Young's moduli", "method": {"name": "small strains, starting from the crystal as relaxed in revPBE", "program": "our DFT code", "run_in": "revPBE", "as_run": ["Our DFT code strained the relaxed crystal, in revPBE."], "in_general": "The cell is strained slightly along each independent direction, its atoms are relaxed, and the elastic constants are read from the stresses, in the ground state's own method and magnetic order. The moduli are Hill's means for a dense polycrystal at 0 K. They say how a perfect crystal gives at first, and nothing of when it yields or breaks. Our DFT code, VASP or ABINIT gives the forces and stresses, and our own scripts fit the constants to them. Outside our DFT code they also relax the atoms, and they correct VASP's stress for its cutoff."}, "notes": ["Our DFT code strained the relaxed crystal, in revPBE."], "values": {"bulk_modulus_in_GPa": 96, "shear_modulus_in_GPa": 54, "Young's_modulus_in_GPa": 137}, "structure": {"cell": {"a": 4.404}, "sites": [["Zr", "3c", 0, 0.5, 0.5], ["Al", "1a", 0, 0, 0]], "relaxed_in": "revPBE", "starting_structure": "a calculated one from the Materials Project"}, "notes_on_the_results": {"notes": ["Elastic constants in GPa (atoms relaxed under strains of about 2%): C₁₁ = 143, C₁₂ = 72.8, C₄₄ = 72.2.", "A polycrystal, by Hill's mean: bulk modulus 96.3 GPa, shear modulus 54.2 GPa, Young's modulus 137 GPa, Poisson's ratio 0.26."]}, "run_times": {"this_calculation": ["Our DFT code, revPBE relaxation in a fixed cell for the elastic constants, 2 runs (4 atoms, 17×17×17 k-mesh, 1 step): 4 to 5 s each on 16 vCPUs (AMD EPYC)."]}}